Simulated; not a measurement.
{"material": "amorphous SiO₂/largely crystalline HfO₂ with an oxide layer of 50% Ga and 50% Tc", "family": "dipole layers between amorphous silica and largely crystalline hafnia", "design": {"dopant": "Ga", "codopant": "Tc", "share": 50}, "added_cations_1e14_per_cm2": {"Ga": 3.63, "Tc": 3.63}, "method": "Learned potentials made this structure. NEP89 quenched the two films, and PET-MAD relaxed them, and then, with every mass set to 25 u, melted the middle of the stack at 5000 K, held it at 3200 K for 4.5 ps, cooled it to 1400 K in 9 ps and then to 100 K, and relaxed it. r²SCAN at 500 eV (PAW, Γ point, dipole correction) then relaxed it for up to 12 steps, towards 0.12 eV/Å. Atoms tagged 0 stayed where the potentials put them, and those tagged 2 moved as one body. The undoped stacks' and crystalline oxides' values were calculated beforehand in the DFT code, with the same PAW files. A threshold shift is the vacuum step of a blank, which is the same stack with a layer of HfO₂, less this stack's. In trials with Tc alone, no chain of bonds joined the silica to the hafnia in 8 of 11 cells. The shift of such a cell is that of two separate faces with the oxide between them, and not of a bonded gate stack.", "check_against_measurements": "This method missed its check: for six elements, differences between mean shifts were 0.32 V off, where 0.25 was allowed and predicting no change gives 0.44. That supports a large change's direction, and not its size. The other quantities are unchecked. No measured shift was compared for Ga. No measured shift was compared for Tc.", "limits": "There is no silicon channel, gate metal or fixed charge, and the layer was put at the interface by hand. The potentials have no explicit long-range electrostatics. PET-MAD's energies favour large dipoles more than r²SCAN's do, so it probably exaggerates differences between layers. The slab's free faces can set its gap. The melt's height is fixed by an assumed volume for each oxide, which the added thickness mostly repeats.", "note": "This is one small glass. Its step scatters from glass to glass by 0.6 to 1.2 V, depending on the layer, so only the mean of many is a prediction. A state's shares are as the DFT code divides it among the atoms, and another division would give other shares.", "zero_of_the_shifts": "The blank only adds HfO₂ to HfO₂, which should shift nothing, yet its vacuum step lies 0.26 ± 0.05 V from that of the stack with no layer, for an unknown cause. So the zero of these shifts is unsure by about that much, and those from the blank were mostly more negative than the measured ones. This layer's mean shift is negative from the blank and positive from the stack with no layer, so the calculation doesn't show which way it moves a threshold.", "threshold_shift_of_all_cells_V": {"mean": -0.066, "standard_error": 0.079, "cells": 108, "mean_from_the_stack_with_no_layer": 0.228}, "r2SCAN": {"vacuum_step_hafnia_less_silica_eV": 0.441, "slab_gap_eV": 1.119, "highest_filled_state_shares": {"O": 0.96, "Si": 0.0, "Hf": 0.04, "Tc": 0.0, "Ga": 0.0}, "lowest_empty_state_shares": {"O": 0.5, "Si": 0.0, "Hf": 0.01, "Tc": 0.48, "Ga": 0.02}, "threshold_shift_V": -1.823, "largest_force_left_eV_per_angstrom": 0.119, "dopants": {"Ga": {"effective_coordination_number": 3.84, "oxygen_bond_angstrom": 1.841, "share_of_its_oxygens_on_Si": 0.23, "share_of_its_oxygens_on_Hf": 0.46}, "Tc": {"effective_coordination_number": 3.94, "oxygen_bond_angstrom": 1.714, "share_of_its_oxygens_on_Si": 0.0, "share_of_its_oxygens_on_Hf": 0.5}}, "Si_O_Si_bridges": 47, "oxygens_on_one_Si": 2, "O_O_bonds": 0}, "structure_from_the_learned_potentials": {"cell_angstrom": [10.5, 10.5, 31.0], "elements": "O O O O O O O O Si O Si O O O Si O Si O O Si O Si O O Si Si Si O O O Si O O O Si O Si O O O Si O O O O O O O O Si Si Si Si O Si O O O O Si O O Si O Si O Si O O O Si Si Hf O O Hf Hf O O O O Hf O O O O O Hf O Hf O O O O Hf O O Hf O Hf O Hf O O O O O O Hf O O O O Hf Hf Hf O Hf O O Hf O O O Hf O Hf O O O Hf Hf O O Hf O Hf O O O Hf O Hf O Tc O Ga O Tc O O O O O O O O Ga Ga O Tc Tc O O O O Ga O O O O O", "tags": "0010101011011011001010000001111001010101011010001010001011110011101010112121222212122121111211212112121222112222121121221121221221221121111212111111111111111111111111111111", "positions_angstrom": [[5.346, 7.885, 5.762], [6.791, 5.822, 6.163], [7.415, 9.082, 12.466], [0.037, 2.566, 6.978], [6.517, 6.534, 12.307], [3.437, 4.273, 8.397], [8.861, 5.4, 12.387], [1.665, 0.792, 6.01], [3.649, 8.947, 11.4], [7.35, 2.253, 10.547], [1.586, 2.216, 6.772], [7.319, 5.046, 10.239], [0.088, 8.932, 10.953], [2.336, 8.826, 7.509], [7.475, 0.778, 9.795], [1.992, 3.204, 10.477], [7.77, 0.373, 6.611], [4.191, 5.452, 6.139], [5.196, 1.893, 12.125], [1.474, 7.513, 7.985], [5.996, 0.208, 10.275], [8.383, 5.905, 6.432], [7.542, 0.557, 8.207], [5.347, 9.317, 7.959], [9.937, 8.491, 6.222], [5.214, 8.133, 9.074], [2.143, 9.734, 6.148], [0.312, 3.667, 12.281], [4.908, 8.594, 12.326], [3.878, 8.357, 9.917], [10.056, 10.378, 11.44], [5.153, 6.782, 8.158], [8.458, 3.424, 8.298], [2.442, 2.203, 12.938], [2.932, 2.97, 9.212], [3.536, 0.073, 11.243], [5.375, 6.476, 6.561], [7.521, 1.273, 13.014], [8.534, 5.994, 8.058], [2.324, 8.275, 11.958], [9.028, 3.075, 6.8], [7.658, 10.029, 14.94], [9.897, 4.812, 10.039], [8.937, 9.77, 6.312], [0.658, 6.338, 11.809], [9.098, 7.178, 5.686], [3.725, 9.862, 5.707], [1.899, 6.135, 7.206], [8.778, 0.121, 10.458], [8.52, 4.809, 9.168], [6.356, 8.072, 11.816], [2.922, 4.879, 6.966], [5.168, 9.394, 6.33], [10.449, 7.977, 7.677], [8.042, 10.259, 13.415], [0.84, 8.941, 5.443], [6.42, 8.041, 10.174], [0.581, 1.132, 11.343], [9.609, 10.268, 13.004], [1.346, 2.499, 11.814], [6.382, 10.398, 5.897], [2.355, 1.893, 8.159], [1.11, 7.686, 11.057], [4.285, 2.207, 9.732], [6.817, 2.354, 12.085], [8.192, 1.866, 6.103], [4.704, 1.063, 10.75], [2.261, 3.598, 6.175], [1.541, 7.238, 9.566], [8.988, 4.465, 5.948], [10.237, 5.029, 11.622], [7.354, 5.243, 11.858], [3.889, 2.441, 25.131], [9.265, 7.824, 21.63], [2.6, 4.194, 25.501], [8.205, 2.772, 18.26], [1.223, 4.193, 24.032], [0.101, 9.444, 23.735], [7.881, 5.936, 23.541], [7.875, 9.438, 23.54], [1.369, 4.36, 21.897], [3.885, 9.441, 25.132], [7.014, 2.884, 15.651], [5.354, 5.942, 23.734], [5.04, 7.691, 25.553], [6.727, 3.949, 21.905], [2.627, 9.442, 23.549], [0.451, 4.279, 20.152], [3.819, 1.042, 21.75], [8.317, 9.692, 17.998], [4.38, 8.827, 18.997], [7.845, 7.69, 25.493], [2.591, 5.956, 16.878], [9.596, 2.822, 19.634], [1.222, 7.694, 24.033], [9.337, 4.376, 21.536], [2.594, 0.692, 25.503], [8.186, 9.62, 21.401], [1.173, 0.657, 21.816], [3.891, 5.941, 25.129], [0.713, 4.039, 17.83], [6.474, 4.193, 24.026], [4.533, 3.624, 14.484], [10.286, 7.694, 25.556], [5.041, 4.192, 25.554], [2.597, 7.694, 25.505], [4.451, 1.59, 19.414], [6.62, 0.93, 21.882], [9.134, 9.441, 25.124], [2.631, 5.945, 23.548], [0.103, 2.444, 23.735], [5.35, 9.444, 23.736], [1.511, 7.441, 21.75], [9.136, 2.442, 25.125], [4.343, 0.084, 18.186], [3.238, 6.945, 18.671], [5.037, 0.693, 25.556], [5.334, 2.466, 21.108], [7.844, 0.694, 25.489], [10.284, 0.692, 25.553], [3.008, 5.57, 21.567], [2.66, 10.496, 17.006], [7.847, 4.195, 25.502], [6.667, 7.656, 21.809], [6.467, 0.693, 24.024], [7.878, 2.45, 23.541], [0.406, 7.859, 20.194], [0.106, 5.944, 23.74], [10.288, 4.191, 25.555], [4.212, 6.822, 20.527], [1.22, 0.693, 24.031], [9.135, 5.94, 25.127], [0.943, 4.558, 15.099], [6.128, 10.422, 17.312], [6.47, 7.693, 24.023], [7.367, 6.257, 19.702], [5.92, 7.675, 19.885], [7.035, 9.416, 19.689], [8.264, 4.572, 17.49], [2.629, 2.439, 23.549], [8.272, 6.102, 21.507], [5.351, 2.444, 23.736], [8.324, 2.546, 21.468], [1.65, 8.055, 18.672], [0.996, 5.242, 16.623], [10.273, 9.501, 16.932], [5.881, 10.098, 15.46], [4.101, 3.975, 21.36], [1.154, 10.158, 16.079], [9.934, 6.118, 19.611], [5.031, 3.794, 17.238], [4.656, 0.818, 14.91], [5.24, 8.409, 15.531], [7.774, 7.717, 17.363], [6.787, 3.883, 12.568], [0.691, 1.11, 15.383], [9.541, 9.314, 19.573], [8.568, 6.193, 18.188], [6.087, 7.266, 16.569], [2.118, 5.529, 19.678], [2.41, 1.122, 20.744], [5.736, 3.988, 15.729], [1.541, 9.096, 14.842], [6.994, 2.544, 19.791], [8.63, 1.043, 17.521], [1.853, 2.576, 19.98], [4.007, 1.95, 13.738], [2.369, 10.376, 19.591], [10.254, 6.424, 16.803], [9.182, 0.76, 21.533], [6.285, 5.641, 15.539], [5.221, 6.654, 18.054]]}, "structure_after_r2SCAN": {"cell_angstrom": [10.5, 10.5, 31.0], "elements": "O O O O O O O O Si O Si O O O Si O Si O O Si O Si O O Si Si Si O O O Si O O O Si O Si O O O Si O O O O O O O O Si Si Si Si O Si O O O O Si O O Si O Si O Si O O O Si Si Hf O O Hf Hf O O O O Hf O O O O O Hf O Hf O O O O Hf O O Hf O Hf O Hf O O O O O O Hf O O O O Hf Hf Hf O Hf O O Hf O O O Hf O Hf O O O Hf Hf O O Hf O Hf O O O Hf O Hf O Tc O Ga O Tc O O O O O O O O Ga Ga O Tc Tc O O O O Ga O O O O O", "tags": "0010101011011011001010000001111001010101011010001010001011110011101010112121222212122121111211212112121222112222121121221121221221221121111212111111111111111111111111111111", "positions_angstrom": [[5.346, 7.885, 5.762], [6.791, 5.822, 6.163], [7.368, 9.08, 12.468], [0.037, 2.566, 6.978], [6.488, 6.524, 12.294], [3.437, 4.273, 8.397], [8.844, 5.411, 12.366], [1.665, 0.792, 6.01], [3.614, 8.95, 11.366], [7.334, 2.234, 10.545], [1.586, 2.216, 6.772], [7.314, 5.037, 10.228], [-0.004, 8.856, 11.002], [2.336, 8.826, 7.509], [7.45, 0.761, 9.797], [1.955, 3.167, 10.452], [7.77, 0.373, 6.611], [4.191, 5.452, 6.139], [5.16, 1.895, 12.095], [1.474, 7.513, 7.985], [5.965, 0.2, 10.25], [8.383, 5.905, 6.432], [7.542, 0.557, 8.207], [5.347, 9.317, 7.959], [9.937, 8.491, 6.222], [5.214, 8.133, 9.074], [2.143, 9.734, 6.148], [0.22, 3.598, 12.218], [4.864, 8.592, 12.291], [3.86, 8.345, 9.889], [9.988, 10.324, 11.46], [5.153, 6.782, 8.158], [8.458, 3.424, 8.298], [2.351, 2.157, 12.889], [2.932, 2.97, 9.212], [3.505, 0.074, 11.189], [5.375, 6.476, 6.561], [7.465, 1.274, 13.018], [8.534, 5.994, 8.058], [2.284, 8.296, 11.931], [9.028, 3.075, 6.8], [7.514, 10.036, 14.95], [9.897, 4.828, 10.024], [8.937, 9.77, 6.312], [0.683, 6.283, 11.809], [9.098, 7.178, 5.686], [3.725, 9.862, 5.707], [1.899, 6.135, 7.206], [8.728, 0.066, 10.455], [8.52, 4.809, 9.168], [6.319, 8.065, 11.824], [2.922, 4.879, 6.966], [5.168, 9.394, 6.33], [10.449, 7.977, 7.677], [7.959, 10.258, 13.444], [0.84, 8.941, 5.443], [6.406, 8.041, 10.178], [0.526, 1.063, 11.294], [9.528, 10.263, 13.016], [1.27, 2.443, 11.763], [6.382, 10.398, 5.897], [2.355, 1.893, 8.159], [1.075, 7.658, 11.068], [4.289, 2.219, 9.714], [6.782, 2.348, 12.078], [8.192, 1.866, 6.103], [4.684, 1.063, 10.729], [2.261, 3.598, 6.175], [1.514, 7.243, 9.566], [8.988, 4.465, 5.948], [10.217, 5.008, 11.617], [7.335, 5.24, 11.849], [3.529, 2.558, 25.1], [8.873, 7.842, 21.587], [2.24, 4.311, 25.47], [8.001, 2.824, 18.269], [0.863, 4.31, 24.001], [-0.259, 9.56, 23.704], [7.521, 6.053, 23.51], [7.515, 9.555, 23.509], [1.037, 4.459, 21.861], [3.526, 9.558, 25.101], [6.803, 2.854, 15.747], [4.994, 6.059, 23.703], [4.68, 7.808, 25.522], [6.434, 4.107, 21.863], [2.267, 9.558, 23.518], [0.146, 4.371, 20.118], [3.511, 1.205, 21.664], [7.918, 9.734, 17.996], [4.004, 8.904, 18.973], [7.485, 7.806, 25.462], [2.201, 6.083, 16.818], [9.384, 2.827, 19.638], [0.862, 7.811, 24.002], [9.012, 4.467, 21.471], [2.234, 0.808, 25.472], [7.826, 9.66, 21.383], [0.832, 0.828, 21.756], [3.531, 6.058, 25.098], [0.344, 4.128, 17.726], [6.114, 4.309, 23.996], [4.414, 3.567, 14.441], [9.926, 7.81, 25.526], [4.682, 4.308, 25.523], [2.237, 7.811, 25.474], [4.248, 1.689, 19.315], [6.278, 1.085, 21.841], [8.774, 9.558, 25.093], [2.271, 6.062, 23.517], [-0.256, 2.56, 23.704], [4.99, 9.56, 23.706], [1.141, 7.54, 21.706], [8.776, 2.559, 25.094], [4.016, 0.15, 18.159], [2.869, 7.044, 18.641], [4.677, 0.809, 25.525], [5.043, 2.602, 21.032], [7.484, 0.811, 25.458], [9.924, 0.809, 25.522], [2.671, 5.669, 21.544], [2.367, 10.532, 16.903], [7.487, 4.311, 25.471], [6.283, 7.78, 21.778], [6.107, 0.81, 23.993], [7.518, 2.567, 23.51], [0.016, 7.942, 20.175], [-0.254, 6.061, 23.709], [9.928, 4.307, 25.524], [3.846, 6.919, 20.484], [0.861, 0.81, 24.0], [8.776, 6.057, 25.096], [0.603, 4.687, 15.0], [5.787, 10.312, 17.239], [6.11, 7.81, 23.992], [6.974, 6.322, 19.678], [5.551, 7.765, 19.87], [6.65, 9.514, 19.666], [7.904, 4.626, 17.495], [2.269, 2.556, 23.519], [7.859, 6.109, 21.491], [4.991, 2.56, 23.705], [8.03, 2.603, 21.478], [1.278, 8.145, 18.651], [0.63, 5.348, 16.538], [9.968, 9.584, 16.974], [5.694, 10.01, 15.386], [3.804, 4.109, 21.332], [0.831, 10.142, 16.061], [9.606, 6.19, 19.524], [4.722, 3.83, 17.206], [4.47, 0.688, 14.78], [5.152, 8.3, 15.262], [7.454, 7.753, 17.356], [6.766, 3.879, 12.547], [0.368, 1.057, 15.289], [9.152, 9.39, 19.57], [8.199, 6.24, 18.211], [5.799, 7.266, 16.526], [1.79, 5.606, 19.632], [2.081, 1.274, 20.695], [5.535, 3.972, 15.751], [1.168, 8.982, 14.895], [6.762, 2.671, 19.769], [8.237, 1.071, 17.508], [1.625, 2.752, 19.915], [3.909, 1.909, 13.683], [2.074, 10.555, 19.5], [9.883, 6.506, 16.704], [8.828, 0.8, 21.55], [6.076, 5.612, 15.522], [4.84, 6.756, 17.974]]}, "run_times": ["melt and quench of 2 cells with the learned potential PET-MAD, 64 runs (172 atoms): 3,094 to 6,171 s each on 4 vCPUs (AMD EPYC, Intel Xeon).", "r²SCAN relaxation, 128 runs (172 atoms): 133 to 1,219 s each on 16 vCPUs (AMD EPYC, Intel Xeon).", "HSE06 single point, 4 runs (172 atoms): 680 to 1,584 s each on 16 vCPUs (AMD EPYC, Intel Xeon)."]}